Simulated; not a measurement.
{"property": "how strain changes a hop's barrier", "host": "β-Ga2O3", "formula": "Ga2O3", "defect": "Al on a site of Ga paired with a vacancy of Ga", "symbol": "Al_Ga–v_Ga", "method": "Plane-wave PAW DFT, in a supercell of 170 sites with one k-point away from Γ, Gaussian smearing of 0.01 eV and no symmetry, at 0 K and without vibrations, dispersion or spin–orbit coupling. The starts are the lowest form and the highest saddle of the lowest path for long-range travel that a search with elastic bands had found in r²SCAN, without strain and with an older build. That path keeps the vacancy within 4.5 Å of the guest. r²SCAN relaxed the atoms to 0.005 eV/Å without strain, and to 0.01 at each strain of the series. The saddle, to twice those forces, came from a minimum-mode search that tested its curvature and order once but not its ends, and was mostly followed by relaxations across that mode and our own Newton steps along it. HSE06 and PBEsol each moved the atoms again, without strain. Each method has its own lattice and elastic constants, and its cutoff's middle is 570 eV in r²SCAN, 510 eV in HSE06 and 510 eV in PBEsol. Each relaxed cell was searched for lower electronic states. A strained one starts from the unstrained structure and magnetic order, so another form may come lower under strain. Dipoles come from the stress less the perfect supercell's, averaged over the defect's own symmetry. Charged formation energies have Kumagai and Oba's correction, with r²SCAN's static permittivity and its slope in the strain. Their dipoles take the band edge's own slope, in place of the program's estimated offset. A barrier is a plain difference of energies.", "known_error": "This kind missed its check against measurements. The main methods missed five measured migration volumes, all small, by 93% of their mean size on average. Only one was in a host with a gap, germanium, where r²SCAN has the right sign but over twice the size. No saddle's anisotropy was checked. A migration volume can depend on the supercell's size, mostly in oxides and Ge. In r²SCAN a larger supercell changed 13 of 77 migration volumes by over 10% and 0.5 Å³, with a median of 19% among those. Ten of them were among the 32 in oxides, and two among the five in Ge.", "definitions": "Strain and stress are positive in tension. The conventional cell's a lies along x and its b in the plane of x and y, and tensors are listed as xx, yy, zz, yz, xz and xy. The elastic dipole is minus the formation energy's slope in the strain, with the atoms' chemical potentials fixed. The relaxation volume is that energy's slope in the pressure, where 1 Å³ is 6.24 meV/GPa. It's the crystal's change of volume at a fixed number of sites. An atom's listed neighbours are only its nearest, and may leave out bonds that are over about a tenth longer. So these volumes and the series leave out the new site that a vacancy's atom may take elsewhere, which its formation volume and enthalpy would include. A charged defect's values depend on where its electrons go, and have the Fermi level tied to the valence band's top unless they name the conduction band. Where a strain splits either edge, dipoles and slopes take its mean. The barrier is the saddle's energy over the lowest form's, which needn't lie beside it, and leaves out the defect's formation. The migration dipole is the saddle's less the mean over the lowest form's orientations, and a positive migration volume means that pressure raises the barrier. Under biaxial strain the crystal is a film on the named plane with a free face, and under uniaxial stress a bar along the named direction with free sides, both by linear elasticity.", "notes": ["In the search its energy depended noticeably on the supercell's size.", "Another form lay within 0.15 eV of the lowest, and could fall below it under strain.", "This charge needn't be the stable one at a given Fermi level.", "Without strain, one such path runs only along one line, or any equivalent one, and the search found none as low that spreads further."], "host_crystal": {"space_group": "C2/m", "a_b_c_Å": {"r²SCAN": [12.256, 3.04, 5.809], "HSE06": [12.279, 3.042, 5.808], "PBEsol": [12.279, 3.047, 5.81]}, "β_in_r²SCAN_degrees": 103.8, "volume_per_atom_Å3": {"r²SCAN": 10.51, "HSE06": 10.53, "PBEsol": 10.56}, "bulk_modulus_GPa": {"r²SCAN": 181, "HSE06": 181, "PBEsol": 168}, "elastic_constants_in_r²SCAN_GPa": {"C11": 243, "C12": 126, "C13": 138, "C15": -20, "C22": 355, "C23": 84, "C25": 13, "C33": 355, "C35": 9, "C44": 55, "C46": 19, "C55": 74, "C66": 99}, "band_gap_eV": {"r²SCAN": 3.02, "HSE06": 4.19, "PBEsol": 2.23}, "gap_under_pressure_meV_per_GPa": {"r²SCAN": 45.0, "HSE06": 46.3, "PBEsol": 45.6}}, "lowest_form": {"charge": -3, "net_spin_μB": 0, "structure_in_r²SCAN": {"point_group_within_0.1_Å": "2/m", "in_words": "One Al lies between the sites, with 6 O at 1.87 to 1.95 Å. A site of Ga, which in the perfect crystal has 4 neighbours at a mean 1.84 Å, is empty, with 3 O at 1.79 to 1.84 Å and 1 O at 2.01 Å from its middle. A second has the same distances.", "nearest_atoms_Å": ["Al 0.00 0.00 0.00", "O 0.30 1.41 -1.32", "O -0.30 -1.41 1.32", "O -0.29 1.42 1.31", "O 0.29 -1.42 -1.31", "O -1.75 0.00 -0.65", "O 1.75 -0.01 0.65", "O -2.82 -0.01 2.58", "O 2.82 0.01 -2.58"]}, "Bader_charges_and_volumes_in_r²SCAN": "Al +2.60 e and 3.2 Å³; the perfect host's Ga +1.99 e and 7.7 Å³; the perfect host's O -1.33 e and 12.4 Å³", "elastic_dipole_eV": {"r²SCAN": [6.6, -10.4, 5.3, 0.0, 0.8, 0.0], "HSE06": [6.6, -10.5, 6.3, 0.0, -0.1, 0.0], "PBEsol": [6.6, -9.5, 5.1, 0.0, 0.9, 0.0]}, "relaxation_volume_Å3": {"r²SCAN": 1.2, "HSE06": 1.4, "PBEsol": 1.7}, "relaxation_volume_with_the_Fermi_level_at_the_conduction_band_Å3": {"r²SCAN": -20.4, "HSE06": -20.8, "PBEsol": -20.3}}, "saddle": {"charge": -3, "net_spin_μB": 0, "structure_in_r²SCAN": {"point_group_within_0.1_Å": "1", "in_words": "One Al lies between the sites, with 3 O at 1.69 to 1.79 Å. A site of Ga, which in the perfect crystal has 6 neighbours at a mean 2.00 Å, is empty, with 6 O at 1.99 to 2.22 Å from its middle. A site of Ga, which in the perfect crystal has 6 neighbours at a mean 2.00 Å, is empty, with 1 O at 1.97 Å and 5 O at 2.17 to 2.29 Å from its middle. The host's other largest moves are O by 0.35 Å and O by 0.32 Å.", "nearest_atoms_Å": ["Al 0.28 -0.33 0.05", "O -0.75 0.09 1.32", "O 0.04 0.10 -1.60", "O 1.80 -1.22 0.36", "O 1.78 1.48 0.35", "O -0.61 -2.95 1.20", "O -2.08 -1.32 -0.81", "O -2.16 1.68 -0.88", "O -0.77 3.39 1.23", "O 0.02 -3.02 -1.49", "O 0.00 3.41 -1.53"]}, "Bader_charges_and_volumes_in_r²SCAN": "Al +2.57 e and 4.0 Å³", "elastic_dipole_eV": {"r²SCAN": [6.1, 3.3, 16.3, -0.7, -2.8, -1.9], "HSE06": [6.8, 4.2, 17.3, -0.6, -2.8, -1.8], "PBEsol": [5.5, 2.6, 14.9, -0.8, -2.9, -2.1]}, "relaxation_volume_Å3": {"r²SCAN": 7.0, "HSE06": 7.8, "PBEsol": 6.7}, "relaxation_volume_with_the_Fermi_level_at_the_conduction_band_Å3": {"r²SCAN": -14.7, "HSE06": -14.4, "PBEsol": -15.2}}, "hop": {"largest_moves_between_its_ends": "Al by (0.7, 1.5, 0.1) Å", "barrier_eV": {"r²SCAN": 2.27, "HSE06": 2.3, "PBEsol": 2.36}, "migration_dipole_eV": {"r²SCAN": [-0.5, 13.7, 11.0, -0.7, -3.6, -1.9], "HSE06": [0.2, 14.8, 11.1, -0.6, -2.7, -1.8], "PBEsol": [-1.0, 12.1, 9.8, -0.8, -3.7, -2.1]}, "migration_volume_Å3": {"r²SCAN": 5.8, "HSE06": 6.5, "PBEsol": 5.1}, "slopes_of_the_barrier": {"meV_per_%_of_biaxial_strain": {"(0 0 1)": {"r²SCAN": -57, "HSE06": -79, "PBEsol": -42}}, "meV_per_%_of_strain_under_uniaxial_stress": {"[1 0 0]": {"r²SCAN": 93, "HSE06": 86, "PBEsol": 91}}}, "classical_rates_with_an_assumed_prefactor_of_1e13_per_s": {"at_400_°C": {"log10_of_hops_per_s": {"r²SCAN": -4.0, "HSE06": -4.2, "PBEsol": -4.7}, "factor_at_1_GPa_of_pressure": {"r²SCAN": 0.54, "HSE06": 0.5, "PBEsol": 0.58}, "range_of_the_methods_in_decades": 0.7}, "at_1000_°C": {"log10_of_hops_per_s": {"r²SCAN": 4.0, "HSE06": 3.9, "PBEsol": 3.6}, "factor_at_1_GPa_of_pressure": {"r²SCAN": 0.72, "HSE06": 0.69, "PBEsol": 0.75}, "range_of_the_methods_in_decades": 0.4}}}, "agreement_of_the_methods": "Each of the defect's volumes and slopes has 3 methods. Of the 7 that aren't close to zero, they agree on every sign, and their range is a median 14% of the largest size.", "series_in_r²SCAN": {"hydrostatic_pressure": {"volume_change_%": [-1.5, 0.0, 1.5], "pressure_GPa": [2.8, 0.0, -2.63], "lowest_form": {"mean_distance_from_Al_to_its_6_nearest_O_Å": [1.918, 1.925, 1.933], "mean_distance_from_an_empty_site_of_Ga_to_its_neighbours_Å": [1.843, 1.862, 1.881]}, "saddle": {"mean_distance_from_Al_to_its_3_nearest_O_Å": [1.73, 1.732, 1.735], "mean_distance_from_an_empty_site_of_Ga_to_its_neighbours_Å": [2.119, 2.138, 2.157]}, "barrier_eV": [2.366, 2.269, 2.169]}, "biaxial_strain_on_(0 0 1)": {"strain_%": [-2.0, -1.0, 0.0, 1.0, 2.0], "stress_GPa": [-6.97, -3.54, 0.0, 3.55, 7.05], "volume_change_per_unit_strain": 1.37, "lowest_form": {"mean_distance_from_Al_to_its_6_nearest_O_Å": [1.909, 1.917, 1.925, 1.934, 1.944], "mean_distance_from_an_empty_site_of_Ga_to_its_neighbours_Å": [1.835, 1.848, 1.862, 1.878, 1.895]}, "saddle": {"mean_distance_from_Al_to_its_3_nearest_O_Å": [1.735, 1.734, 1.732, 1.731, 1.731], "mean_distance_from_an_empty_site_of_Ga_to_its_neighbours_Å": [2.1, 2.119, 2.138, 2.158, 2.179]}, "barrier_eV": [2.345, 2.319, 2.269, 2.205, 2.131]}, "uniaxial_stress_along_[1 0 0]": {"strain_%": [-1.0, 0.0, 1.0], "stress_GPa": [-1.54, 0.0, 1.56], "volume_change_per_unit_strain": 0.38, "lowest_form": {"mean_distance_from_Al_to_its_6_nearest_O_Å": [1.925, 1.925, 1.925], "mean_distance_from_an_empty_site_of_Ga_to_its_neighbours_Å": [1.858, 1.862, 1.866]}, "saddle": {"mean_distance_from_Al_to_its_3_nearest_O_Å": [1.733, 1.732, 1.732], "mean_distance_from_an_empty_site_of_Ga_to_its_neighbours_Å": [2.134, 2.138, 2.141]}, "barrier_eV": [2.172, 2.269, 2.359]}}, "run_times": ["r²SCAN relaxation and search for lower states of the perfect supercell, in the DFT code (170 atoms): 139 s on 8 vCPUs (AMD EPYC).", "r²SCAN relaxation and search for lower states, in the DFT code (169 atoms): 265 s on 8 vCPUs (Intel Xeon).", "r²SCAN relaxations and searches for lower states under strain of the perfect supercell, in the DFT code, 3 runs (170 atoms): 254 to 506 s each on 8 vCPUs (AMD EPYC).", "r²SCAN relaxations and searches for lower states under strain, in the DFT code (169 atoms): 2,099 s on 8 vCPUs (Intel Xeon).", "r²SCAN saddle search and search for lower states, in the DFT code (169 atoms): 1,365 s on 8 vCPUs (Intel Xeon).", "r²SCAN saddle searches and searches for lower states under strain, in the DFT code (169 atoms): 1,356 s on 8 vCPUs (AMD EPYC).", "HSE06 relaxation and search for lower states of the perfect supercell, in the DFT code (170 atoms): 29 s on one H200.", "HSE06 relaxation and search for lower states, in the DFT code (169 atoms): 26 s on one H200.", "HSE06 saddle search and search for lower states, in the DFT code (169 atoms): 26 s on one H200.", "PBEsol relaxation and search for lower states of the perfect supercell, in the DFT code (170 atoms): 99 s on 8 vCPUs (AMD EPYC).", "PBEsol relaxation and search for lower states, in the DFT code (169 atoms): 100 s on 8 vCPUs (AMD EPYC).", "PBEsol saddle search and search for lower states, in the DFT code (169 atoms): 123 s on 8 vCPUs (AMD EPYC)."]}